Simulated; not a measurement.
{"material": "amorphous B₀.₈Al₀.₂O₁.₅ on monolayer WS₂", "family": "amorphous insulators on monolayer channels", "design": {"channel": "WS2", "host": "B", "guest": "Al", "share": 0.2, "nitrogen": 0}, "what": "one periodic stack of amorphous B₀.₈Al₀.₂O₁.₅ and monolayer WS₂, with two interfaces", "formula": "Al11W12B45H8O88S24", "method": "A stack is periodic, with one perfect trigonal prismatic sheet of 12 formula units between the two faces of a film of the insulator. The film was melted and quenched alone by the learned potential PET-MAD, with every mass set to 25 u, and four hydrogens on each face, which extra anions balance (two H₂O in an oxide). Restraints kept it within 21 Å, the anions apart, and each hydrogen on an anion near its face. That potential, with D3's dispersion, laid the sheet on the film and set the stack's height. Then r²SCAN+rVV10 relaxed its atoms for up to about eight steps at Γ, and r²SCAN at one other k-point lined up the sheet and the film's middle by the potentials at their atoms. The insulator's edges are medians over 6 cells of the glass alone, which PET-MAD quenched and r²SCAN relaxed. They are from PBE0 with 1/ε∞ of exact exchange, in one snapshot of PET-MAD's zero-point and 300 K vibrations. The sheet is cut from the 2H crystal, as r²SCAN+rVV10 relaxes that. Its edges are the free sheet's in HSE06, each moved as spin–orbit coupling moves r²SCAN's. The code is our DFT code, but for the crystal, the spin–orbit shifts and the glass's ε∞, which are VASP's.", "check_against_measurements": {"summary": "This method failed its check, against 20 barriers for holes by photoemission on MoS₂ and WS₂ of one or more layers. A change of insulator was 1.31 eV off (root mean square), where 0.5 was allowed and predicting no change gives 1.28. The values were 1.0 eV off, and the worst, one each of TiO₂ and ZnO, 2.5 eV. Three changes of channel on silica were 0.95 eV off, against 0.57. Six conduction edges by internal photoemission were from 0.4 eV too low to 1.4 eV too high. These figures are from before hydrogen was tethered to the anions in the melt. The channel's gap, which the barrier for electrons subtracts, is unchecked, as are the density, the permittivity and the bonds.", "properties": {}}, "caveats": ["The barriers rest on the dipoles of the film's faces, which the potential and the assumed amount of hydrogen set, and the standard errors leave that out. The potential feels no long-range field, and nothing keeps a film unpolarised. So a stack's barriers are for the film's middle, between faces whose own can differ by 2 eV. An insulator that is grown on a sheet may meet it quite differently, and its screening of the sheet's gap isn't included.", "A stack has a gap if r²SCAN gives it over 0.3 eV at its one k-point. The others are averaged in, and the mean is unsound if they are the majority.", "By our own rule, a cell is partly crystallised if its cations' strongest Bragg peak is over half a perfect crystal's. Glassy ones have 0.15 to 0.4 of it, and some lie between.", "The hybrid's gaps of these glasses can miss those of real films by about 2 eV either way. Silica's is 9.9 eV against a measured 8.9 (Afanas'ev and Stesmans, 2000).", "The quick quench leaves defects in some films, such as molecules of water, or silicon with under four anions."], "this_stack": {"electron_barrier_ev": 2.392, "hole_barrier_ev": 4.835, "r2scan_gap_at_one_k_point_ev": 2.496}, "mean_of_all_stacks": {"electron_barrier_ev": 3.099, "hole_barrier_ev": 4.127, "percent_with_a_gap": 100.0}, "partly_crystallised": false, "strongest_bragg_peak_of_the_cations": 0.137, "closest_pair_across_without_hydrogen": {"atoms": "S–B", "angstrom": 3.02}, "hydrogens_on_no_anion": 0, "quench_ps": 14.7, "structure_from_learned_potential": {"lattice_angstrom": [[10.97, 0.0, 0.0], [-5.485, 9.5, 0.0], [0.0, 0.0, 26.798]], "sites_fractional": [["W", 0.1877, 0.6664, 0.0636], ["S", 0.8543, 0.332, 0.0052], ["S", 0.8542, 0.3331, 0.1216], ["W", 0.3531, 0.9992, 0.0633], ["S", 0.021, 0.665, 0.0045], ["S", 0.0208, 0.667, 0.1211], ["W", 0.1864, 0.1654, 0.0634], ["S", 0.8531, 0.8327, 0.0039], ["S", 0.855, 0.8323, 0.1199], ["W", 0.3538, 0.5, 0.064], ["S", 0.0206, 0.1667, 0.005], ["S", 0.0194, 0.1652, 0.1218], ["W", 0.5202, 0.8326, 0.0636], ["S", 0.1873, 0.4995, 0.0059], ["S", 0.1869, 0.4997, 0.1224], ["W", 0.5207, 0.333, 0.0636], ["S", 0.1881, 0.0006, 0.0043], ["S", 0.1861, 0.9989, 0.1211], ["W", 0.687, 0.6659, 0.0629], ["S", 0.3537, 0.3334, 0.006], ["S", 0.3537, 0.3326, 0.122], ["W", 0.854, 0.9991, 0.0628], ["S", 0.5193, 0.6656, 0.0051], ["S", 0.5215, 0.6669, 0.122], ["W", 0.6873, 0.1666, 0.0636], ["S", 0.3539, 0.8329, 0.005], ["S", 0.3541, 0.8336, 0.1218], ["W", 0.854, 0.4992, 0.0632], ["S", 0.5207, 0.1664, 0.0052], ["S", 0.5197, 0.1661, 0.1215], ["W", 0.021, 0.8328, 0.0622], ["S", 0.687, 0.4987, 0.0049], ["S", 0.6874, 0.4998, 0.1217], ["W", 0.0207, 0.3328, 0.0637], ["S", 0.6869, 0.9999, 0.0052], ["S", 0.6878, 1.0, 0.1216], ["O", 0.1317, 0.5098, 0.4019], ["O", 0.1607, 0.7211, 0.4377], ["B", 0.8641, 0.0851, 0.5525], ["O", 0.2596, 0.2912, 0.889], ["B", 0.307, 0.9449, 0.8108], ["O", 0.6822, 0.4048, 0.7261], ["O", 0.2864, 0.0445, 0.6712], ["O", 0.992, 0.2403, 0.3188], ["O", 0.4106, 0.7294, 0.344], ["O", 0.84, 0.5973, 0.3532], ["O", 0.7824, 0.1297, 0.774], ["Al", 0.7666, 0.5454, 0.4184], ["O", 0.3021, 0.0699, 0.806], ["O", 0.5743, 0.826, 0.2764], ["O", 0.396, 0.2105, 0.4157], ["B", 0.4396, 0.7308, 0.472], ["B", 0.3072, 0.337, 0.5032], ["O", 0.0733, 0.7945, 0.5048], ["B", 0.1055, 0.2069, 0.6927], ["O", 0.8851, 0.3729, 0.5961], ["B", 0.2229, 0.3949, 0.8949], ["O", 0.3626, 0.4537, 0.5341], ["O", 0.9167, 0.6056, 0.4526], ["O", 0.5007, 0.2371, 0.2534], ["B", 0.3673, 0.0916, 0.8531], ["O", 0.0862, 0.9895, 0.6176], ["O", 0.9984, 0.0935, 0.8044], ["B", 0.9799, 0.3533, 0.5679], ["O", 0.9552, 0.3464, 0.247], ["B", 0.0492, 0.7053, 0.4657], ["B", 0.5136, 0.0905, 0.5843], ["O", 0.5857, 0.5267, 0.5774], ["O", 0.2978, 0.3911, 0.3711], ["O", 0.2082, 0.8674, 0.6112], ["O", 0.1897, 0.1538, 0.3337], ["Al", 0.2754, 0.3319, 0.3084], ["B", 0.7875, 0.3744, 0.8532], ["B", 0.05, 0.3363, 0.2785], ["O", 0.4156, 0.1999, 0.8848], ["B", 0.9877, 0.7083, 0.3488], ["O", 0.8801, 0.5673, 0.6799], ["O", 0.5945, 0.1624, 0.7438], ["O", 0.7133, 0.2787, 0.8164], ["O", 0.3354, 0.6676, 0.5039], ["O", 0.9497, 0.2262, 0.5489], ["B", 0.725, 0.7759, 0.4086], ["O", 0.7801, 0.9013, 0.83], ["B", 0.9987, 0.5835, 0.7009], ["B", 0.7541, 0.4428, 0.6817], ["Al", 0.3607, 0.6453, 0.6567], ["O", 0.3118, 0.2217, 0.5179], ["O", 0.6356, 0.8053, 0.3808], ["B", 0.4584, 0.5076, 0.5749], ["B", 0.9715, 0.9608, 0.4439], ["O", 0.9824, 0.9756, 0.8811], ["B", 0.3714, 0.9259, 0.2441], ["O", 0.8791, 0.3643, 0.885], ["B", 0.5695, 0.2681, 0.7283], ["O", 0.719, 0.682, 0.3043], ["Al", 0.2808, 0.5806, 0.5594], ["O", 0.7146, 0.2544, 0.2269], ["B", 0.3936, 0.3128, 0.8895], ["B", 0.6489, 0.8834, 0.5181], ["O", 0.561, 0.854, 0.4768], ["B", 0.7399, 0.5765, 0.3141], ["O", 0.0834, 0.0635, 0.4165], ["O", 0.0053, 0.4638, 0.7128], ["O", 0.8761, 0.9909, 0.3175], ["B", 0.4522, 0.7946, 0.2967], ["O", 0.6939, 0.3502, 0.6433], ["B", 0.1935, 0.9713, 0.6331], ["O", 0.8607, 0.8915, 0.4109], ["O", 0.6882, 0.6498, 0.4264], ["O", 0.2607, 0.9286, 0.2234], ["O", 0.2987, 0.7134, 0.6082], ["O", 0.767, 0.8905, 0.7192], ["O", 0.5067, 0.0316, 0.2324], ["B", 0.0082, 0.0536, 0.6176], ["O", 0.8987, 0.0099, 0.5853], ["Al", 0.7169, 0.7106, 0.5818], ["O", 0.3732, 0.9671, 0.8573], ["O", 0.4237, 0.1325, 0.5671], ["O", 0.0322, 0.1614, 0.6502], ["Al", 0.7341, 0.8344, 0.2813], ["O", 0.7547, 0.0206, 0.5205], ["B", 0.539, 0.3637, 0.2769], ["B", 0.8822, 0.1151, 0.304], ["B", 0.1226, 0.6268, 0.3981], ["O", 0.4415, 0.2476, 0.7168], ["O", 0.3428, 0.77, 0.7103], ["B", 0.4785, 0.807, 0.7273], ["O", 0.7215, 0.7517, 0.6451], ["B", 0.8175, 0.2397, 0.2483], ["O", 0.4579, 0.9537, 0.6003], ["Al", 0.9729, 0.2243, 0.7834], ["O", 0.6562, 0.1734, 0.586], ["O", 0.0224, 0.8413, 0.3414], ["B", 0.6977, 0.1909, 0.7784], ["Al", 0.2646, 0.4809, 0.4172], ["B", 0.5212, 0.275, 0.4393], ["O", 0.5395, 0.8686, 0.7688], ["O", 0.6416, 0.3729, 0.4182], ["B", 0.4943, 0.7341, 0.3809], ["O", 0.8724, 0.7453, 0.5541], ["Al", 0.2518, 0.2217, 0.4002], ["O", 0.977, 0.7321, 0.2357], ["O", 0.5297, 0.7531, 0.6894], ["O", 0.1081, 0.4629, 0.5616], ["O", 0.8237, 0.868, 0.2251], ["O", 0.0762, 0.657, 0.3547], ["O", 0.2479, 0.3434, 0.4592], ["Al", 0.7221, 0.9368, 0.7754], ["B", 0.9656, 0.8181, 0.519], ["O", 0.0598, 0.2853, 0.7237], ["O", 0.6758, 0.4454, 0.2938], ["O", 0.3538, 0.8198, 0.2752], ["O", 0.3936, 0.5576, 0.6072], ["O", 0.5266, 0.2377, 0.4895], ["O", 0.3179, 0.534, 0.8956], ["B", 0.4242, 0.1992, 0.5236], ["O", 0.763, 0.4841, 0.8597], ["B", 0.3208, 0.8496, 0.6057], ["O", 0.0833, 0.3526, 0.902], ["B", 0.3114, 0.1582, 0.6992], ["O", 0.9639, 0.929, 0.4924], ["B", 0.1055, 0.4274, 0.707], ["B", 0.5718, 0.1731, 0.2376], ["O", 0.1867, 0.3937, 0.2709], ["B", 0.2327, 0.7739, 0.7352], ["O", 0.0241, 0.3717, 0.8182], ["Al", 0.0296, 0.0, 0.3501], ["O", 0.5054, 0.4444, 0.8958], ["O", 0.627, 0.781, 0.5498], ["O", 0.7848, 0.1136, 0.2719], ["O", 0.2116, 0.1942, 0.7103], ["O", 0.4197, 0.6577, 0.4251], ["O", 0.4404, 0.3983, 0.2839], ["B", 0.9201, 0.9882, 0.8387], ["O", 0.233, 0.4983, 0.6881], ["B", 0.6873, 0.8015, 0.6834], ["O", 0.1056, 0.7147, 0.7129], ["O", 0.2563, 0.8331, 0.7807], ["B", 0.7466, 0.3007, 0.6067], ["B", 0.9977, 0.3646, 0.868], ["H", 0.9251, 0.7799, 0.226], ["H", 0.1665, 0.8525, 0.2324], ["H", 0.948, 0.6554, 0.2127], ["H", 0.7972, 0.9076, 0.1983], ["H", 0.7159, 0.4947, 0.831], ["H", 0.5974, 0.4519, 0.896], ["H", 0.4141, 0.553, 0.8941], ["H", 0.0759, 0.0555, 0.8842]]}, "structure_after_r2scan": {"lattice_angstrom": [[10.97, 0.0, 0.0], [-5.485, 9.5, 0.0], [0.0, 0.0, 26.798]], "sites_fractional": [["W", 0.2266, 0.6485, 0.0594], ["S", 0.8932, 0.3146, 0.0008], ["S", 0.8929, 0.3154, 0.118], ["W", 0.3927, 0.9817, 0.0589], ["S", 0.0602, 0.6475, 0.0003], ["S", 0.0596, 0.6489, 0.1175], ["W", 0.2258, 0.1479, 0.0591], ["S", 0.8926, 0.8148, 0.0], ["S", 0.8945, 0.8147, 0.1167], ["W", 0.3936, 0.4823, 0.0599], ["S", 0.0594, 0.1489, 0.0006], ["S", 0.0593, 0.1476, 0.1179], ["W", 0.5596, 0.8151, 0.0595], ["S", 0.2271, 0.4817, 0.0016], ["S", 0.2263, 0.482, 0.1183], ["W", 0.56, 0.3151, 0.0593], ["S", 0.2267, 0.9823, 0.9998], ["S", 0.2259, 0.9817, 0.1171], ["W", 0.7263, 0.6484, 0.059], ["S", 0.393, 0.3154, 0.0015], ["S", 0.3928, 0.3142, 0.118], ["W", 0.893, 0.9815, 0.0589], ["S", 0.5591, 0.6486, 0.0008], ["S", 0.5608, 0.6491, 0.1182], ["W", 0.7266, 0.1485, 0.0593], ["S", 0.3931, 0.8147, 0.0007], ["S", 0.3928, 0.8156, 0.1179], ["W", 0.8931, 0.4816, 0.059], ["S", 0.5604, 0.1487, 0.0005], ["S", 0.559, 0.1482, 0.1174], ["W", 0.0603, 0.8151, 0.0583], ["S", 0.7262, 0.4815, 0.0004], ["S", 0.7267, 0.482, 0.1178], ["W", 0.0596, 0.315, 0.0596], ["S", 0.7259, 0.9816, 0.0007], ["S", 0.7267, 0.9818, 0.1179], ["O", 0.1145, 0.4854, 0.4009], ["O", 0.1338, 0.6891, 0.4392], ["B", 0.8614, 0.0983, 0.5464], ["O", 0.2583, 0.3128, 0.8895], ["B", 0.2779, 0.9481, 0.811], ["O", 0.6599, 0.4405, 0.7172], ["O", 0.274, 0.0555, 0.6751], ["O", 0.9699, 0.2105, 0.3229], ["O", 0.3901, 0.6997, 0.344], ["O", 0.8189, 0.5734, 0.3542], ["O", 0.7808, 0.1788, 0.7765], ["Al", 0.7435, 0.5255, 0.4182], ["O", 0.294, 0.0821, 0.8034], ["O", 0.5565, 0.7998, 0.2765], ["O", 0.3713, 0.1816, 0.4251], ["B", 0.4296, 0.7242, 0.4733], ["B", 0.3119, 0.358, 0.5123], ["O", 0.0537, 0.7645, 0.5081], ["B", 0.0928, 0.2232, 0.6906], ["O", 0.8923, 0.3786, 0.6008], ["B", 0.2315, 0.4241, 0.8885], ["O", 0.3816, 0.4819, 0.5404], ["O", 0.8906, 0.587, 0.4539], ["O", 0.4783, 0.2161, 0.2535], ["B", 0.3434, 0.0956, 0.8532], ["O", 0.0914, 0.015, 0.6153], ["O", 0.9891, 0.1277, 0.8058], ["B", 0.9832, 0.3575, 0.5705], ["O", 0.9333, 0.328, 0.2544], ["B", 0.025, 0.6788, 0.4673], ["B", 0.5198, 0.1003, 0.5877], ["O", 0.5955, 0.5493, 0.5897], ["O", 0.2751, 0.3579, 0.3779], ["O", 0.2109, 0.8899, 0.6106], ["O", 0.1776, 0.1302, 0.3326], ["Al", 0.258, 0.3147, 0.3122], ["B", 0.8138, 0.4473, 0.8495], ["B", 0.028, 0.3162, 0.2852], ["O", 0.3998, 0.206, 0.8837], ["B", 0.9664, 0.6837, 0.3492], ["O", 0.8688, 0.5872, 0.6734], ["O", 0.5936, 0.2116, 0.7474], ["O", 0.7397, 0.3593, 0.8103], ["O", 0.3307, 0.6794, 0.5077], ["O", 0.9335, 0.2398, 0.5416], ["B", 0.7024, 0.757, 0.411], ["O", 0.7661, 0.9389, 0.8287], ["B", 0.9861, 0.6007, 0.6947], ["B", 0.7422, 0.4631, 0.676], ["Al", 0.3569, 0.668, 0.6599], ["O", 0.3187, 0.2451, 0.5301], ["O", 0.6139, 0.7848, 0.3823], ["B", 0.4698, 0.5327, 0.5831], ["B", 0.9537, 0.9407, 0.4446], ["O", 0.9628, 0.0038, 0.882], ["B", 0.3516, 0.9026, 0.2453], ["O", 0.9091, 0.4358, 0.8785], ["B", 0.5561, 0.3039, 0.727], ["O", 0.6959, 0.6562, 0.306], ["Al", 0.2842, 0.5902, 0.5629], ["O", 0.6948, 0.2334, 0.2302], ["B", 0.3886, 0.3253, 0.8888], ["B", 0.649, 0.8841, 0.5155], ["O", 0.5575, 0.8427, 0.475], ["B", 0.7195, 0.5523, 0.3146], ["O", 0.0621, 0.0409, 0.4144], ["O", 0.9893, 0.4792, 0.7066], ["O", 0.8567, 0.9633, 0.3168], ["B", 0.4348, 0.7692, 0.2971], ["O", 0.6925, 0.3556, 0.6425], ["B", 0.1925, 0.9904, 0.6334], ["O", 0.8342, 0.8741, 0.4164], ["O", 0.6654, 0.6288, 0.4271], ["O", 0.2351, 0.8976, 0.2264], ["O", 0.2882, 0.7241, 0.6095], ["O", 0.7617, 0.9448, 0.7189], ["O", 0.4846, 0.0105, 0.2326], ["B", 0.0128, 0.0784, 0.6133], ["O", 0.9056, 0.0324, 0.58], ["Al", 0.7243, 0.734, 0.5881], ["O", 0.3254, 0.9607, 0.8599], ["O", 0.4345, 0.1519, 0.5745], ["O", 0.0349, 0.1884, 0.6448], ["Al", 0.7154, 0.8064, 0.2794], ["O", 0.753, 0.0229, 0.5146], ["B", 0.5188, 0.3412, 0.2781], ["B", 0.8608, 0.0884, 0.3055], ["B", 0.101, 0.6002, 0.3981], ["O", 0.4216, 0.2677, 0.7177], ["O", 0.3337, 0.7971, 0.71], ["B", 0.471, 0.8436, 0.7275], ["O", 0.7244, 0.7943, 0.6487], ["B", 0.7966, 0.2185, 0.2522], ["O", 0.4575, 0.9608, 0.6014], ["Al", 0.9723, 0.2606, 0.7821], ["O", 0.6634, 0.1763, 0.5888], ["O", 0.0011, 0.8177, 0.3441], ["B", 0.7062, 0.2516, 0.7786], ["Al", 0.2459, 0.4598, 0.4214], ["B", 0.5029, 0.263, 0.4437], ["O", 0.5302, 0.9159, 0.7676], ["O", 0.615, 0.3529, 0.4167], ["B", 0.4731, 0.7114, 0.3822], ["O", 0.8781, 0.7571, 0.5626], ["Al", 0.2345, 0.1858, 0.3982], ["O", 0.9484, 0.6758, 0.2474], ["O", 0.5259, 0.7869, 0.692], ["O", 0.1186, 0.4549, 0.5704], ["O", 0.8107, 0.8258, 0.226], ["O", 0.0549, 0.6325, 0.3553], ["O", 0.2388, 0.3557, 0.4722], ["Al", 0.7124, 0.9853, 0.7756], ["B", 0.9604, 0.8076, 0.5228], ["O", 0.0453, 0.3026, 0.7196], ["O", 0.6568, 0.4217, 0.294], ["O", 0.3384, 0.7994, 0.2774], ["O", 0.4002, 0.5815, 0.6136], ["O", 0.5227, 0.2506, 0.495], ["O", 0.3306, 0.5602, 0.881], ["B", 0.4276, 0.2177, 0.5318], ["O", 0.7836, 0.5503, 0.8614], ["B", 0.3174, 0.8624, 0.606], ["O", 0.0943, 0.3917, 0.8943], ["B", 0.2928, 0.1696, 0.7019], ["O", 0.963, 0.9152, 0.4928], ["B", 0.0932, 0.4467, 0.704], ["B", 0.5506, 0.1517, 0.2385], ["O", 0.1663, 0.3803, 0.2793], ["B", 0.2157, 0.7902, 0.7331], ["O", 0.0395, 0.4194, 0.8109], ["Al", 0.0134, 0.9787, 0.3473], ["O", 0.5052, 0.4553, 0.8914], ["O", 0.6321, 0.7908, 0.5506], ["O", 0.7653, 0.0896, 0.2735], ["O", 0.1857, 0.1967, 0.7125], ["O", 0.3989, 0.6424, 0.4277], ["O", 0.4223, 0.3775, 0.2885], ["B", 0.9057, 0.0218, 0.8394], ["O", 0.226, 0.5225, 0.691], ["B", 0.6851, 0.8457, 0.6852], ["O", 0.0945, 0.7302, 0.7071], ["O", 0.2256, 0.8381, 0.7799], ["B", 0.752, 0.306, 0.6088], ["B", 0.0174, 0.4189, 0.8612], ["H", 0.9011, 0.7237, 0.2329], ["H", 0.1468, 0.8159, 0.2371], ["H", 0.9193, 0.592, 0.2277], ["H", 0.8263, 0.8901, 0.1992], ["H", 0.7265, 0.5609, 0.8365], ["H", 0.5956, 0.4616, 0.8961], ["H", 0.4255, 0.5758, 0.8823], ["H", 0.0565, 0.082, 0.8872]]}, "definitions": "The barrier for holes is the channel's valence edge less the insulator's, and that for electrons is the insulator's conduction edge less the channel's. By our own rule, the glass's valence edge passes over one filled level for every 20 anions, which in oxides usually puts it 0.2 to 0.7 eV under the highest, and with nitrogen can put it further. Its conduction edge passes over up to as many empty levels that are spread over fewer than ten atoms.", "run_times": ["r²SCAN and HSE06 on the channel in our DFT code, 2 runs (3 to 12 atoms): 22 to 28 s each on 16 vCPUs (AMD EPYC, Intel Xeon).", "melt, quench and vibrations of the glass with PET-MAD, 6 runs (125 atoms): 2,141 to 2,921 s each on 4 vCPUs (AMD EPYC).", "r²SCAN relaxation of the glass in our DFT code, 6 runs (125 atoms): 354 to 1,582 s each on 16 vCPUs (AMD EPYC, Intel Xeon).", "levels of the glass in our DFT code, once with HSE06 and twice with dielectric-dependent PBE0, 6 runs (125 atoms): 179 to 398 s each on 16 vCPUs (AMD EPYC, Intel Xeon).", "melt and quench of the film with PET-MAD, 16 runs (152 atoms): 2,791 to 3,656 s each on 4 vCPUs (AMD EPYC).", "relaxation of the sheet on the film with PET-MAD and D3, 16 runs (188 atoms): 478 to 703 s each on 4 vCPUs (AMD EPYC).", "r²SCAN+rVV10 relaxation of the stack in our DFT code, 16 runs (188 atoms): 52 to 246 s each on 16 vCPUs (AMD EPYC, Intel Xeon)."]}